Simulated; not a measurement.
{"formula": "Sc3ZrAl4", "space_group": "Pmma", "property": "magnetic ground state among collinear orders", "method": {"name": "r²SCAN", "program": "dft", "known_error": "On metals with no moment on V to Ni or in an f shell in our tests, it told rightly whether a magnet has a net moment or is an antiferromagnet in 4 of 7, gave moments to 7 of 18 that have no magnetic order, and made weak magnets' moments several times too large. Its competing phases and elements may have used any of our builds. Put on one zero, their energies agreed within 0.13 meV per atom in nine of ten, but about one magnetic run in fifty ended in another state."}, "notes": ["The moments are spins alone, and a site's is that within a sphere whose radius is about 0.4 of its atom's shortest bond.", "A label such as Sc1 counts that element's sites, in the structure's order."], "caution": "Some of these results are doubtful; see the notes after them.", "structure": {"cell": {"a": 9.749, "b": 6.163, "c": 5.126}, "sites": [["Sc", "2a", 0, 0, 0], ["Sc", "2e", 0.25, 0, 0.3604], ["Sc", "2f", 0.25, 0.5, 0.3653], ["Zr", "2b", 0, 0.5, 0], ["Al", "4h", 0, 0.2508, 0.5], ["Al", "4k", 0.25, 0.2494, 0.8494]], "relaxed_in": "r²SCAN", "starting_structure": "a calculated one from the Alexandria database"}, "values": {"magnetic_order": "antiferromagnetic", "kind_of_order_is_decided_in_this_method": true, "net_moment_μB_per_formula_unit": 0.0, "site_moments_μB": {"Sc1": [0.03, -0.03], "Sc2": [0.19, -0.19], "Zr": [0.38, -0.38]}, "list_of_orders": [{"order": "the ground state's order (spins opposed in all of the Sc2–Zr pairs at 4.34 Å, none of the Zr–Zr pairs at 4.87 Å, all at 5.13 Å and none at 6.16 Å)", "energy_meV_per_magnetic_atom": -6.5}, {"order": "spins opposed in none of the Zr–Zr pairs at 4.87 Å, all at 5.13 Å and all at 6.16 Å (no moment on Sc)", "energy_meV_per_magnetic_atom": -2.2}, {"order": "spins opposed in none of the Zr–Zr pairs at 4.87 Å, none at 5.13 Å, all of the Sc3–Sc3 pairs at 6.16 Å and all of the Zr–Zr pairs at 6.16 Å", "energy_meV_per_magnetic_atom": -2.1}, {"order": "parallel spins", "energy_meV_per_magnetic_atom": 0}]}, "ground_state": {"method": "r²SCAN", "program": "dft", "energy_above_hull_meV_per_atom": 33}, "notes_on_the_results": {"notes": ["By their coarse meshes of k-points, the list's energies can be several meV off.", "Spins are opposed in all of the Sc2–Zr pairs at 4.34 Å and in none of the Zr–Zr pairs at 4.87 Å. The spins form alternating (001) layers, 1.4 to 1.8 Å apart. DFT often gives a metal weak moments that the real one lacks, so this one's may not be real.", "This is the lowest state found from 15 collinear starts. The list's distances and energies, per magnetic atom, are from rougher runs with fewer k-points, on the structure relaxed from parallel spins. With the full k-points, and relaxed only where that promised a gain, this state lies 4.7 meV per magnetic atom below parallel spins. Relaxing this order promised next to no gain, so its structure is the one to which the parallel start relaxed. The list leaves out further states, from +6.0 up. The atoms that count as magnetic here are 1/3 of the Sc and all of the Zr."]}}